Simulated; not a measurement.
{"formula": "LaZnPO", "space_group": "P4/nmm", "property": "surface energy and band edges", "of": {"face": "(1 0 0)", "termination": "LaZnPO, with LaZnPO at 2.01 Å beneath it as cut"}, "method": {"name": "r²SCAN on a slab, with HSE06 for the band edges that are marked so", "program": "dft", "known_error": "In our tests on ten faces, ionisation energies were on average 0.4 eV off in HSE06 and 0.8 in r²SCAN, and up to 1.1 and 1.7 too low (MgO), and seven faces' affinities 0.3 and 0.4 eV off on average, and up to 0.9 and 1.2; the surface energy is untested."}, "notes": ["The cut breaks 11.1 La–P (3.36 Å), 5.6 La–O (2.37 Å) and 5.6 Zn–P (2.48 Å) bonds per nm², besides 5.6 Zn–Zn (2.85 Å) contacts, for the two new faces together.", "The slab is bare and stoichiometric. A learned potential (PET-OMat) chose its cut and starting positions, from which r²SCAN relaxed it, with its middle held. A reconstruction may have been missed."], "structure": {"origin_choice": 2, "cell": {"a": 4.028, "c": 8.94}, "sites": [["La", "2c", 0.25, 0.25, 0.3608], ["Zn", "2a", 0.75, 0.25, 0], ["P", "2c", 0.25, 0.25, 0.8388], ["O", "2b", 0.75, 0.25, 0.5]], "relaxed_in": "r²SCAN", "starting_structure": "a calculated one from the Materials Project", "slab": {"atoms": 40, "thickness_A": 20.1, "surface_cell": {"a": 4.03, "b": 8.94, "gamma": 90.0}}}, "values": {"surface_energy_J_per_m2": 0.98, "ionisation_energy_eV": 3.94, "electron_affinity_eV": 3.03, "ionisation_energy_hse06_eV": 4.16, "electron_affinity_hse06_eV": 2.72, "gap_at_face_eV": 0.91, "tensile_surface_stress_averaged_over_directions_N_per_m": 0.3, "outer_atoms_move_out_from_slab_middle_A": {"La": -0.15, "Zn": -0.31, "P": -0.03, "O": 0.05}}, "ground_state": {"method": "r²SCAN", "program": "dft", "energy_above_hull_meV_per_atom": 0, "magnetic_order": "none"}, "notes_on_the_results": {"notes": ["The remaining notes are on the crystal's structure and ground state.", "At its size, the gap in r²SCAN is typically 20 to 40% too narrow, by our tests, and can be under half the real one."]}, "run_times": {"this_property": ["The learned potential PET-OMat, first guess at the structure, which DFT may not use (8 atoms): 9 s on 4 vCPUs (Intel Xeon).", "The learned potential PET-OMat, screening and relaxations of candidate slabs, 3 runs (at most 128 atoms): from 31 s (1 face) to 2.2 min (13 faces) on 16 vCPUs, summing to 3.4 min.", "r²SCAN relaxation in a fixed cell, 2 runs (cell with vacuum): 14 s (32 atoms, 12 k-points, 5 steps) and 16 s (24 atoms, 18 k-points, 6 steps) on 16 vCPUs (AMD EPYC).", "r²SCAN single point, 4 runs: from 6 s (8 atoms, 252 k-points) to 60 s (32 atoms, 21 k-points, cell with vacuum) on 4 vCPUs, summing to 1.7 min.", "r²SCAN relaxation in a fixed cell, 6 runs (cell with vacuum): from 19 s (24 atoms, 18 k-points, 6 steps) to 39 s (48 atoms, 12 k-points, 4 steps) on 16 vCPUs (AMD EPYC), summing to 2.7 min.", "r²SCAN single point, 6 runs (cell with vacuum): from 14 s (24 atoms, 21 k-points) to 26 s (48 atoms, 21 k-points) on 16 vCPUs (AMD EPYC), summing to 1.9 min.", "r²SCAN single point, 5 runs: from 12 s (8 atoms, 252 k-points) to 32 s (32 atoms, 8 k-points, cell with vacuum) on 4 vCPUs (AMD EPYC), summing to 1.9 min.", "r²SCAN single point with band energies, 4 runs (cell with vacuum): from 37 s (40 atoms, 28 k-points, bands at 26 k-points) to 52 s (48 atoms, 21 k-points, bands at 21 k-points) on 16 vCPUs (AMD EPYC), summing to 2.9 min.", "r²SCAN single point with band energies, 2 runs (8 atoms, bands at 1 k-point): 8 s (147 k-points) and 8 s (128 k-points) on 4 vCPUs (AMD EPYC).", "HSE06 single point with band energies (8 atoms, 147 k-points, bands at 2 k-points): 22 s on 16 vCPUs (AMD EPYC).", "HSE06 single point, 4 runs (8 k-points, cell with vacuum): from 33 s (24 atoms) to 72 s (32 atoms) on 16 vCPUs (AMD EPYC), summing to 3.0 min.", "Together these used 4.2 vCPU-hours.", "These runs were for 4 cuts of its faces together."]}}